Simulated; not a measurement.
{"formula": "Tl3Pu2Br8", "space_group": "C2/m", "property": "plasma frequency and Fermi velocity", "method": {"name": "r²SCAN+U (U = 1 eV on Pu)", "program": "The DFT code and BoltzTraP2 26.3.1", "known_error": "In our tests on 28 metals, its plasma frequencies missed the measured ones by 13% in the median and were mostly too high, most of all in the magnets Fe and FeSn, at 1.7 and 2.6 times the measured."}, "notes": ["BoltzTraP2 interpolated the bands from 2346 irreducible k-points. The sums over the Fermi surface are at 300 K, without spin–orbit coupling. The plasma frequency is Drude's, unscreened. All electrons are taken to have one mean free path λ, which isn't calculated. Correlations that make electrons heavier are left out.", "In reality an actinide's 5f bands are much changed by spin–orbit coupling and by correlation, which are left out, so these figures are only a rough guide wherever those bands reach the Fermi level.", "These figures depend on the U, and this method can leave a real Mott insulator metallic.", "These are the figures of the magnetic order that is given, and can change much with that order.", "The remaining notes are on the crystal's structure and ground state.", "The ground state's moments on plutonium are the spins alone, without the orbital moments that spin–orbit coupling brings. The real moments on plutonium, and their order, may be quite different, and in many such metals they vanish.", "r²SCAN+U can choose the wrong magnetic order, or give one to a crystal that really has none."], "caution": "Some of these results are doubtful; see the notes after them.", "structure": {"cell": {"a": 16.511, "b": 9.053, "c": 7.216, "beta": 107.87}, "sites": [["Tl", "2a", 0, 0, 0], ["Tl", "4h", 0, 0.2588, 0.5], ["Pu", "4i", 0.2538, 0, 0.5162], ["Br", "4i", 0.1348, 0, 0.7452], ["Br", "4i", 0.3631, 0, 0.27], ["Br", "8j", 0.1483, 0.2395, 0.2666]], "relaxed_in": "r²SCAN+U (U = 1 eV on Pu)", "starting_structure": "a calculated one from the Alexandria database"}, "values": {"plasma_frequency_eV": 0.4, "rms_fermi_velocity_1e5_m_per_s": 0.81, "resistivity_times_mean_free_path_1e-16_ohm_m2": 261, "lowest_plasma_frequency_eV": 0.02, "highest_plasma_frequency_eV": 0.69, "resistivity_times_mean_free_path_along_best_axis_1e-16_ohm_m2": 89.4, "resistivity_times_mean_free_path_along_worst_axis_1e-16_ohm_m2": null, "spin_polarisation_of_current_percent": 100}, "ground_state": {"method": "r²SCAN+U", "program": "dft", "energy_above_hull_meV_per_atom": 72, "magnetic_order": "ferromagnetic", "kind_of_order_is_decided_in_this_method": false}, "notes_on_the_results": {"notes": ["The plasma frequency is 0.69 eV along b, 0.09 at 24° from [101] and 0.02 at 21° from [10−1], with a root mean square of 0.40.", "The resistivity times λ is 89.4 × 10⁻¹⁶ Ω m² along b, 3500 at 24° from [101] and 67000 at 20° from [10−1], with a harmonic mean of 261. A product of over 999 isn't given as a value, since it is only rough, and the k-mesh's noise can make it far too low.", "The mean plasma frequency is 0.40 eV for the majority spin and 0.00 eV for the minority spin, which add in squares. In these sums the two spins have 0.37 and 0.00 states per eV and atom. With one relaxation time, the current's spin polarisation is 100%, in favour of the majority spin.", "A plasma frequency under 0.2 eV may be mostly the k-mesh's noise.", "The remaining notes are on the crystal's structure and ground state.", "The magnetic order is undecided, since the lowest states are too close to rank with confidence.", "The crystal comes out as a metal with its U, which suits insulators: a U favours moments, and an order of charges or orbitals that would open a gap can be missed."]}, "run_times": {"this_property": ["r²SCAN+U single point with band energies, 12 runs (13 atoms, 240 k-points, spin-polarised): from 2.0 min (bands at 44 k-points) to 12 min (bands at 782 k-points) on 16 vCPUs (Intel Xeon), summing to 79 min.", "BoltzTraP2, band interpolation and Boltzmann transport, 5 runs (13 atoms, 2 bands): from 3 s (44 irreducible k-points) to 44 s (2,346 irreducible k-points) on 4 vCPUs (Intel Xeon), summing to 68 s.", "Together these used 21 vCPU-hours."]}}